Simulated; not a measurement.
{"formula": "SrSc2O4", "space_group": "Pnma", "property": "band gap", "method": {"name": "HSE06, without phonons or spin–orbit coupling, but for the values that name the coupling", "program": "our DFT code"}, "caution": "The crystal's structure or ground state is in some doubt; see the notes after the results.", "structure": {"cell": {"a": 9.696, "b": 3.186, "c": 11.296}, "sites": [["Sr", "4c", 0.2447, 0.25, 0.1536], ["Sc", "4c", 0.0697, 0.25, 0.39], ["Sc", "4c", 0.0787, 0.25, 0.8939], ["O", "4c", 0.0745, 0.25, 0.5738], ["O", "4c", 0.2925, 0.25, 0.8403], ["O", "4c", 0.3834, 0.25, 0.5204], ["O", "4c", 0.4783, 0.25, 0.2834]], "relaxed_in": "r²SCAN", "starting_structure": "a calculated one from the Alexandria database"}, "values": {"band_gap_eV": 5.15, "gap_type": "direct", "valence_top_at": "Γ", "conduction_bottom_at": "Γ", "least_direct_gap_eV": 5.15, "band_gap_with_spin_orbit_eV": 5.15}, "ground_state": {"method": "r²SCAN", "program": "our DFT code", "energy_above_hull_meV_per_atom": 0, "band_gap_eV": 4.01, "magnetic_order": "none"}, "notes_on_the_results": {"notes": ["Spin–orbit coupling doesn't change the gap in r²SCAN on this structure, and so is taken not to change HSE06's.", "The remaining notes are on the crystal's structure and ground state.", "Only estimates put some other structures of this formula higher, so one may still be lower. They rest partly on a stored DFT result in ABINIT's r²SCAN, shifted by a fit to the scale of our DFT code's r²SCAN, and partly on a structure that a learned potential relaxed, and DFT didn't."], "on_the_method": {"known_error": "In our tests on crystals other than halides to which it gave 4 to 6 eV, HSE06 missed 14 measured band gaps by 0.4 eV on average, nearly always too narrow, and 28 edges of absorption by as much, either way."}}, "run_times": {"this_property": ["Our DFT code, HSE06 single point with band energies (28 atoms, 24 k-points, bands at 1 k-point): 93 s on 16 vCPUs (AMD EPYC).", "Our DFT code, r²SCAN+SOC single point with band energies (28 atoms, 24 k-points, with a search for the band edges over many further k-points): 6.8 min on 16 vCPUs (AMD EPYC).", "Together these used 2.2 vCPU-hours.", "Of these, the runs added for a study of the band edges with spin–orbit coupling (methods run: r²SCAN+SOC) used 1.8 vCPU-hours.", "A calculation may also rest on runs that weren't added for it."]}}